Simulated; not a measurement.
{"formula": "Li2Pt(OH)6", "space_group": "P-3", "property": "orbital make-up of the electronic states", "method": {"name": "r²SCAN+rVV10, with Löwdin's projections of the states", "program": "our DFT code", "known_error": "In our tests on 61 crystals, our DFT code and VASP agreed within 0.05 eV on a centre and 1 point on a share nine times in ten, but another choice of orbitals often changes a share by 10 to 60% of itself, and typically moves a centre by 0.1 eV, or by 0.3 for an early metal's d and 0.7 for a metal's p."}, "notes": ["Our DFT code projects the states on free atoms' orbitals, made orthogonal by Löwdin's method, and our own script averages over energy, so counts and shares are approximate.", "A shell's centre is the mean energy of the middle 80% of its filled states, over all its element's atoms, and its marks are the means around their 10% and 90% points. Its count includes its share of the bonds, so a formally empty shell has one too.", "What a shell has below the lowest energy that is counted, as in the 2s bands of N, O and F, is left out, so its count can be short.", "Energies are from the valence-band top, and states are counted down to −12 eV. A shell may have gaps between its marks, so its centre is a mean and needn't be a level. Weight in a distant band can pull a mark far out, and the centre too.", "The shares of the highest filled and the lowest empty state are means over any states that are degenerate with them. Those within 0.3 eV can differ, since a flatter band nearby can outweigh that state.", "The rest of the states lies in shells that aren't named, such as most elements' outer s, or in no orbital, as between the atoms. Most metals' empty p shells aren't projected on, so their neighbours' counts and shares take in part of that weight.", "These states are calculated without spin–orbit coupling, which would split Pt 5d.", "The remaining notes are on the crystal's structure and ground state.", "In our tests on compounds of Rh, Ir, Pd, Pt or Au with oxygen or a halogen, the gap in r²SCAN+rVV10 was typically 30 to 50% narrower than HSE06's, which may itself be too wide."], "structure": {"cell": {"a": 5.315, "c": 4.45}, "sites": [["Li", "2d", "1/3", "2/3", 0.0447], ["Pt", "1a", 0, 0, 0], ["O", "6g", -0.0073, 0.3168, 0.2423], ["H", "6g", 0.138, 0.7743, 0.5879]], "relaxed_in": "r²SCAN+rVV10", "starting_structure": "a calculated one from the Materials Project"}, "values": {"filled_shells": {"Pt 5d": {"electrons_per_atom": 7.7, "centre_eV": -3.18, "lower_mark_eV": -7.1, "upper_mark_eV": -0.3}, "O 2p": {"electrons_per_atom": 5.0, "centre_eV": -3.7, "lower_mark_eV": -7.1, "upper_mark_eV": -1.0}, "H 1s": {"electrons_per_atom": 0.3, "centre_eV": -6.38, "lower_mark_eV": -7.6, "upper_mark_eV": -2.9}}, "shares_within_0.3_eV_of_the_valence_band_top_percent": {"O 2p": 57, "Pt 5d": 41, "H 1s": 1, "the rest": 2}, "shares_within_0.3_eV_of_the_conduction_band_bottom_percent": {"Pt 5d": 49, "O 2p": 39, "H 1s": 2, "the rest": 10}, "shares_of_the_highest_filled_state_percent": {"O 2p": 57, "Pt 5d": 41, "the rest": 1}, "shares_of_the_lowest_empty_state_percent": {"Pt 5d": 49, "O 2p": 38, "H 1s": 3, "the rest": 10}}, "ground_state": {"method": "r²SCAN+rVV10", "program": "our DFT code", "energy_above_hull_meV_per_atom": 0, "magnetic_order": "none"}, "run_times": {"this_property": ["Our DFT code, r²SCAN+rVV10 single point with density of states (15 atoms, 6×6×6 k-mesh, 1,872-point k-mesh for the density of states): 12 s on 16 vCPUs (AMD EPYC)."]}}